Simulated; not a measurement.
{"formula": "RbBa2MnCl8", "space_group": "P-1", "property": "refractive index and optical absorption", "method": {"name": "r²SCAN+U+rVV10 by independent particles, moved to HSE06's gap, without excitons, local fields, phonons or spin–orbit coupling", "program": "dft", "known_error": "We have no test on magnets, and in our tests on 54 other crystals with direct gaps over 1.2 eV, it missed the refractive index measured below the gap by 3% on average."}, "notes": ["The onsets share the error of HSE06's gap. In our tests on 44 magnetic insulators of 3d metals, HSE06 missed the measured gap, mostly an edge of absorption, by 0.7 eV on average, and was usually too wide.", "Coordinates of k are in the reciprocal axes of the conventional cell.", "The remaining notes are on the crystal's structure and ground state.", "In our tests on five chlorides and bromides, the gap in r²SCAN with a U was up to 1.5 eV too narrow.", "r²SCAN+U+rVV10 can choose the wrong magnetic order, or give one to a crystal that really has none."], "caution": "Some of these results are doubtful; see the notes after them.", "structure": {"cell": {"a": 6.396, "b": 6.748, "c": 8.682, "alpha": 108.19, "beta": 92.52, "gamma": 96.84}, "sites": [["Rb", "1a", 0, 0, 0], ["Ba", "2i", 0.4767, 0.6266, 0.2832], ["Mn", "1b", 0, 0, 0.5], ["Cl", "2i", 0.0093, 0.2825, 0.7413], ["Cl", "2i", 0.2405, 0.2579, 0.3845], ["Cl", "2i", 0.285, 0.8997, 0.6095], ["Cl", "2i", 0.4156, 0.7407, 0.9804]], "relaxed_in": "r²SCAN+U+rVV10 (U = 1.7 eV on Mn)", "starting_structure": "a calculated one from the Alexandria database"}, "values": {"refractive_index_at_long_wavelengths": 1.83, "electronic_permittivity": 3.36, "refractive_index_at_589_nm": 2.0, "refractive_index_at_589_nm_by_polarisation": {"at 29° from b": 1.67, "at 34° from c": 1.91, "at 26° from a": 2.37}, "birefringence_at_long_wavelengths": 0.191, "birefringence_at_589_nm": 0.693, "abbe_number": null, "onset_of_direct_absorption_at_1_per_μm_eV": 1.89, "onset_above_band_gap_eV": 0.08, "onset_of_direct_absorption_at_10_per_μm_eV": 2.49, "direct_absorption_at_589_nm_per_μm": 3.1, "efficiency_of_an_ideal_solar_cell_0.5_μm_thick_by_direct_absorption_percent": 22.1}, "ground_state": {"method": "r²SCAN+U+rVV10", "program": "dft", "energy_above_hull_meV_per_atom": 70, "magnetic_order": "ferromagnetic", "kind_of_order_is_decided_in_this_method": false}, "notes_on_the_results": {"notes": ["Every transition is moved up by 0.98 eV, which makes the least direct gap 1.89 eV, as in HSE06. The band gap in HSE06 is 1.80 eV, and without phonons nothing is absorbed between the two.", "The transition across r²SCAN+U+rVV10's least direct gap, at a point near k = (0.21, −0.04, 0.15), is weak: its Kane energy 2|p|²/m is 0.03 eV, as a mean over polarisations. No transition at that point up to 3.0 eV higher has a mean Kane energy of 1 eV.", "Some polarisation reaches 1 per μm at 1.89 eV, and at 2.48 eV all of them do, a spread of 0.60 eV. The first polarisation lies at 51° from b and the last at 40° from b, 64° apart. In between, the strongest absorption falls back to 0.71 per μm, at 2.36 eV.", "Up to 9 eV, the mean ε₂, smoothed by 0.1 eV, has 5 peaks, of which the lowest in energy and the most prominent are 0.65 at 2.1 eV, 2.0 at 2.6 eV, 1.8 at 5.1 eV and 1.2 at 6.3 eV.", "Light of 589 nm lies above the direct gap, so the index there is the real part of a complex one, which we haven't tested and which can change fast with the wavelength. The mean index doesn't rise from 656 nm to 486, where it is 2.15 and 2.03, so it has no Abbe number.", "Sunlight (AM1.5G) offers 19.5 mA/cm² above the band gap of 1.80 eV, of which a film 500 nm thick on a mirror, with no reflection at its front, absorbs 16.0 by direct transitions. With only the radiative loss of a perfect absorber with that gap, a film's efficiency would be 22.1%. That is as uncertain as the absorption near the edge.", "The shift exceeds the gap that it corrects, so the strength of the absorption near the edge is uncertain. Where that absorption is strong, the index is uncertain too, even at long wavelengths. In a magnet one shift for all transitions is crude, and those within an ion's own shell, which colour many such crystals, are missing.", "The remaining notes are on the crystal's structure and ground state.", "The magnetic order is undecided, since the lowest states are too close to rank with confidence."]}, "run_times": {"this_property": ["HSE06 single point with band energies (12 atoms, 24 k-points, bands at 6 k-points, spin-polarised): 58 s on 16 vCPUs (Intel Xeon).", "r²SCAN+U+rVV10 single point with independent-particle optics (12 atoms, 144 k-points, 72-point k-mesh for the optics, 130 bands, k·p interpolation between the k-points, spin-polarised): 84 s on 16 vCPUs (Intel Xeon).", "r²SCAN+U+rVV10 single point with independent-particle optics (12 atoms, 144 k-points, 1 k-point for the optics, 35 empty bands, spin-polarised): 1.8 min on 16 vCPUs (Intel Xeon).", "Together these used 66 vCPU-minutes."]}}